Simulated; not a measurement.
{"title": "HBr splitting its H–Br bond, from starts over LaBr and O, on bare hexagonal La₂O₃(0001) (after 1 HBr)", "sort": "a cation's further halogenation", "process": "chemical etching, by neutral molecules or atoms in a vacuum, with no ions, light or solvent", "equation": "*LaBr + *O + HBr(g) → *LaBr–Br + *O–H", "notation": "A star marks an atom that is bound to the rest of the solid, a dot a dangling bond, and (g) one molecule or atom in the gas. A cation is written with every halogen that touches it, shared ones included, and without its other anions, so that isn't its valence.", "surface": "bare hexagonal La₂O₃(0001). The surface had already been through *La + *O + HBr(g) → *La–Br + *O–H. Each earlier step gave the lowest such product that a search found, whatever its barrier.", "molecules": ["HBr, hydrogen bromide"], "series": [{"series": "A molecule parts over two of the surface's atoms (the etchant: HBr; the proton's relay: none; the earlier steps: 1 × HBr on one cation; the atoms to which its halves are drawn: a cation and O)", "what_changes": "the surface and its site", "here": "bare hexagonal La₂O₃(0001); La and O"}, {"series": "A molecule parts over two of the surface's atoms (the etchant: HBr; the proton's relay: none; the surface: bare hexagonal La₂O₃(0001); the atoms to which its halves are drawn: La and O; the earlier steps' gas: HBr)", "what_changes": "the number of earlier steps on that atom", "here": "1"}, {"series": "A molecule parts over two of the surface's atoms (the etchant: HX; the proton's relay: none; the surface: bare hexagonal La₂O₃(0001); the earlier steps: 1 × HX on one La; the atoms to which its halves are drawn: La and O)", "what_changes": "the halogen X", "here": "Br"}], "method": {"slab": "The slab was cut from the bulk crystal, with 2 layers of five planes, of which the lowest is held. Its back is bare and relaxed. For this record DFT relaxed all but the 45 held atoms of the slab's 92 (La₃₆HO₅₄Br), in a periodic cell of 11.79 by 11.79 Å at 120° (1.20 nm²) that is 27.5 Å high. The cell's sides and the held atoms' places were set beforehand, with our DFT code, another plane-wave PAW code.", "dft": "Plane-wave PAW DFT in VASP 6.6.1, with a cutoff of 500 eV, the Γ point alone, Gaussian smearing of 0.01 eV and a dipole correction. Each gas is one molecule in a box, at the same cutoff. The PAW datasets are VASP's Br_GW, H_GW, La_GW and O_GW_new, whose projectors are applied in real space on slabs. Structures were converged on r²SCAN+rVV10's own forces, to 0.03 eV/Å unless a doubt says otherwise, by our optimiser, in which a learned potential only chooses the next point. A few later relaxations took BFGS steps instead. Each energy is then a single point from a fresh start, with its total moment held at a whole number. Where a closed shell on a slab had orbitals that polarise easily, or a narrow gap, a start with opposed moments was tried too, and a triplet if that won, if the gap was narrow or, in r²SCAN+rVV10, if one atom had filled and empty levels close together. A molecule with a small gap was tried at other total moments. Other methods began from r²SCAN+rVV10's moments, and on a slab kept an open shell's total. The lowest state is given, and that search can miss a lower one. The values in HSE06-D3(BJ), rev-vdW-DF2 and RPBE are such single points on r²SCAN+rVV10's structures, and not those methods' own minima or saddles. RPBE has no dispersion term, so can put a state that dispersion binds, as it does a large adsorbed molecule, far too high. Short launches in RPBE start each run, seed its spins, and print the charges of r²SCAN+rVV10's orbitals, which they then hold still. Their energies and forces, of which VASP can warn, aren't used. HSE06's exact exchange is on VASP's coarser grid (PRECFOCK = Fast), which by an estimate puts about 1% of such cases off by 0.02 to 0.05 eV, or over 10% of a small value.", "search": "Paths were searched with the potential PET-MAD (PET-MAD-S 1.6, learned from r²SCAN without spin), with D3(BJ) added. From 5 choices of reacting atoms it relaxed 80 poses with the bonds half made, tried to climb from 16 of them to saddles, and drove the bonds from 26 other starts, and found 19 paths, repeats included. One of the lowest paths was then tried in DFT. A lower path, or another reaction altogether, may exist. Any barrier between the gas and the path's start wasn't searched for in DFT. Beside those counts, a second search from 40 new starts, with another learned potential, offered DFT no further path."}, "known_errors": ["This sort of step hasn't been checked against measurements. Where 17 saddles from the same search were set against experiments, mostly for small molecules on silicon and metals, r²SCAN+rVV10's energy from the gas was off by 0.38 eV on average (70% of their mean size), and too low in 16. These checks, and any counts of repeated searches, are from calculations in our DFT code, another code. The quickest 26 of 28 steps that were searched afresh in both codes had the same sort of outcome, though in one a search found only a part of the path. Their r²SCAN+rVV10 barriers and other energies differed by a mean 0.018 eV (under 2%), and by at most 0.05 eV but for two reaction energies (0.13 and 0.28 eV), whose searches probably found different products. The other 2 weren't compared.", "In a random 44 steps with a whole barrier, a harder search from another seed moved that by a mean 0.04 eV (3%), and lowered no highest saddle by over 0.05 eV, but in two it found only a barrier 0.3 or 0.5 eV (5 or 48%) higher. Of eight with a partial or stray path, it lowered one by 1.05 eV (75% of those barriers' mean). Of 11 with no barrier, it gave a saddle in one. ", "Energies are electronic ones, extrapolated to no smearing, with no zero-point, thermal or entropy terms and no spin–orbit coupling. They hold for this slab and coverage, and the slab's size wasn't varied for this case.", "A surface that earlier steps prepared may not be in its lowest form. "], "doubts": ["Some of these results are doubtful; see the notes after them."], "reacting_bonds": {"mechanism_searched": "The molecule's Br goes to La. Its H is drawn towards O, but may end elsewhere.", "site_and_mechanism": "over two bonded atoms", "bonds_to_form": ["La73–Br93"], "bonds_to_break": ["Br93–H94"], "pairs_that_the_search_drew_together": ["O82–H94"], "bonds_free_to_break_or_stay": ["La73–O82"]}, "outcome": "No saddle was found, and the barrier is unknown. At the path's start the gas has already split, but with Br93 on La74 and La77. The atoms were dragged into the named bonding, with that on La73, and fell out of it when they were let go.", "values": [{"quantity": "barrier", "definition": "No saddle was found, in r²SCAN+rVV10. The other methods didn't test that.", "eV": null}, {"quantity": "reaction energy to the lowest product found", "definition": "The same equation's energy, to the lowest product found, which was built from another halogen's product of this step, and relaxed by DFT. No path to that product was calculated. This case's series take this value. Its route or site: over two bonded atoms. In it La73 is bonded to O82, O64, O68, O84, O85, O67, Br93 and Br91; O84 is bonded to H94, La75, La81 and La73; Br93 is bonded to La74, La73 and La77; H94 is bonded to O84. The lowest product also has La55–O82, La59–O86, La63–O90, La79–Br91 and La81–Br91 formed, and La57–O84, O64–La79 and La75–Br91 parted, which its energy includes.", "eV": {"r²SCAN+rVV10": -2.23, "HSE06-D3(BJ)": -2.46, "rev-vdW-DF2": -1.96, "RPBE": -1.24}, "agreement": "The slab's 3 methods with dispersion agree on the sign, and span 0.50 eV, or 22% of r²SCAN+rVV10's value. RPBE, without dispersion, has the same sign as r²SCAN+rVV10."}], "states": {"about": "All of these are r²SCAN+rVV10's, unless a key names another method. An atom's number is its place in the cell, and a bonded neighbour is any atom within about 1.3 times the sum of the covalent radii, which at a saddle can be a mere contact. Energies count from the surface before the step, with any arriving gas far away. Stiff vibrations are the harmonic ones above 1300 cm⁻¹, of the atoms around the reacting bonds alone. A slab's gap and edges are those of the whole thin slab at its k-points, surface states and underside included, so they aren't the material's own. Where a molecule has no bound empty level, its LUMO is a state of its box. The dipole is the whole cell's, and is positive where its positive end is on top. Bader's charges are from VASP's smooth valence density, in basins that critic2 found, and in tests lay up to 0.23 e from those of our DFT code (about 6% of Si's, and 10% of H's). ", "in_order": [{"state": "the surface before the step", "is": "a minimum", "lengths_Å": {"La73–O82": 2.3}, "bonded_neighbours_Å": {"La73": "O82 2.30, O84 2.36, O68 2.55, O85 2.61, O67 2.78, O64 2.83, Br91 3.15", "O82": "La73 2.30, La79 2.35, La74 2.36"}, "bader_charges_e": {"La73": 2.08, "O82": -1.36}, "gap_eV": {"r²SCAN+rVV10": 4.26, "HSE06-D3(BJ)": 5.22}, "band_edges_from_the_vacuum_eV": {"r²SCAN+rVV10": {"highest_filled": -6.19, "lowest_empty": -1.93}, "HSE06-D3(BJ)": {"highest_filled": -6.82, "lowest_empty": -1.6}}, "dipole_e_Å": -0.36}, {"state": "the arriving gas", "is": "a molecule of HBr", "lengths_Å": {"Br93–H94": 1.42}, "stiff_vibrations_per_cm": [2650], "bonded_neighbours_Å": {"Br93": "H94 1.42", "H94": "Br93 1.42"}, "bader_charges_e": {"Br93": -0.13, "H94": 0.13}, "homo_lumo_gap_eV": {"r²SCAN+rVV10": 6.77, "HSE06-D3(BJ)": 7.31}}, {"state": "the path's start", "is": "a minimum", "energy_eV": -2.21, "lengths_Å": {"La73–Br93": 4.32, "Br93–H94": 2.84, "O82–H94": 0.97, "La73–O82": 2.58}, "stiff_vibrations_per_cm": [3726], "bonded_neighbours_Å": {"La73": "O84 2.33, O68 2.36, O82 2.58, O85 2.58, O67 2.66, O64 2.66, Br91 3.17", "O82": "H94 0.97, La79 2.47, La73 2.58, La74 2.58", "Br93": "La74 3.16, La77 3.16", "H94": "O82 0.97"}, "bader_charges_e": {"La73": 2.1, "O82": -1.41, "Br93": -0.76, "H94": 0.64, "sum over the atoms from the gas": -0.12}, "gap_eV": {"r²SCAN+rVV10": 4.15, "HSE06-D3(BJ)": 5.17}, "dipole_e_Å": -0.64, "other_bonds_since_the_reactants": "La59–O86, La74–Br93, La77–Br93 and La81–Br91 formed"}, {"state": "the path's end", "is": "no minimum, but the point to which the atoms were dragged", "energy_eV": -2.09, "lengths_Å": {"La73–Br93": 3.66, "Br93–H94": 2.63, "O82–H94": 0.97, "La73–O82": 2.58}, "other_bonds_since_the_reactants": "La59–O86, La74–Br93, La77–Br93 and La81–Br91 formed"}]}, "structures": {"about": "Positions in Å of the reacting groups and the atoms that hold them, with the vacuum along +z. The minima and saddles are r²SCAN+rVV10's. The slab is periodic in its plane, so two bonded atoms may be printed a cell apart.", "the path's start": "O64 -0.22 0.32 14.26; O67 4.14 0.32 14.26; O68 1.96 2.98 14.31; La73 1.96 1.02 15.62; La74 -0.04 4.58 15.71; La77 3.96 4.58 15.72; La79 -2.01 1.11 15.71; O82 -0.04 2.21 16.73; O84 1.96 -1.25 15.10; O85 3.96 2.21 16.73; Br91 1.97 -0.90 18.15; Br93 1.96 4.51 18.17; H94 0.20 2.34 17.66"}, "notes_on_the_results": {"doubts": ["The path's start is a minimum at -2.21 eV in r²SCAN+rVV10, in which Br93–H94 parted already. No saddle was located for that, and the path covers only the way on from there.", "One of the potential's lowest adsorbed complexes reacted as DFT relaxed it, by this step or another, so there may be a way with no barrier."]}, "run_times": ["search for the lowest product with the learned potential PET-MAD and D3(BJ), 2 runs (92 to 94 atoms): 250 to 290 s each on 16 vCPUs (AMD EPYC).", "r²SCAN+rVV10 relaxation in VASP, with the learned potential PET-MAD choosing the steps, 9 runs (90 to 94 atoms): 860 to 2,873 s each on 32 vCPUs (AMD EPYC, Intel Xeon).", "r²SCAN+rVV10 single point in VASP, after a rough start in RPBE, 12 runs (90 to 94 atoms): 424 to 1,660 s each on 32 vCPUs (AMD EPYC, Intel Xeon).", "r²SCAN+rVV10 relaxation of a molecule in VASP, with the learned potential PET-MAD choosing the steps (2 atoms): 61 s on 8 vCPUs (AMD EPYC).", "r²SCAN+rVV10 single point of a molecule in VASP, after a rough start in RPBE (2 atoms): 95 s on 8 vCPUs (AMD EPYC).", "relaxations with the learned potential PET-MAD and D3(BJ) (92 atoms): 193 s on 8 vCPUs (AMD EPYC).", "search for the step's paths with the learned potential PET-MAD and D3(BJ) (94 atoms): 2,232 s on 16 vCPUs (Intel Xeon).", "starts for a second search with the learned potential PET-MAD and D3(BJ) (94 atoms): 243 s on 8 vCPUs (AMD EPYC).", "searches for saddles and their ends with a learned potential, and not DFT (94 atoms): 33 s on one shared H100.", "r²SCAN+rVV10 search for saddles and their ends in VASP, with the learned potential PET-MAD choosing the steps (94 atoms): 5,885 s on 32 vCPUs (AMD EPYC).", "r²SCAN+rVV10 relaxation in VASP, by BFGS steps (94 atoms): 2,942 s on 32 vCPUs (Intel Xeon).", "rev-vdW-DF2 single point in VASP, after a rough start in RPBE, 3 runs (92 to 94 atoms): 541 to 1,049 s each on 16 vCPUs (AMD EPYC).", "RPBE single point in VASP, after a rough start in RPBE, 3 runs (92 to 94 atoms): 479 to 881 s each on 16 vCPUs (AMD EPYC, Intel Xeon).", "HSE06-D3(BJ) single point in VASP, after a rough start in RPBE, 3 runs (92 to 94 atoms): 1,334 to 1,397 s each on 32 vCPUs (AMD EPYC, Intel Xeon).", "rev-vdW-DF2 single point of a molecule in VASP, after a rough start in RPBE (2 atoms): 32 s on 8 vCPUs (AMD EPYC).", "RPBE single point of a molecule in VASP, after a rough start in RPBE (2 atoms): 15 s on 8 vCPUs (AMD EPYC).", "HSE06-D3(BJ) single point of a molecule in VASP, after a rough start in RPBE (2 atoms): 23 s on 8 vCPUs (AMD EPYC).", "r²SCAN+rVV10 force constants by finite differences in VASP (2 atoms): 238 s on 8 vCPUs (AMD EPYC).", "r²SCAN+rVV10 force constants by finite differences in VASP, 2 runs (92 to 94 atoms): 4,389 to 8,451 s each on 32 vCPUs (AMD EPYC, Intel Xeon)."]}